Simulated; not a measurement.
{"formula": "Mg2Pd5Au5", "space_group": "C2/m", "property": "relaxed structure and formation energy", "method": {"name": "r²SCAN", "program": "dft", "known_error": "On alloys and other crystals with few anions or none in our tests, it missed measured formation enthalpies by 0.05 eV per atom and volumes by 1.5% on average. Its competing phases and elements may have used any of our builds. Put on one zero, their energies agreed within 0.13 meV per atom in nine of ten, but about one magnetic run in fifty ended in another state."}, "notes": ["A learned potential took the relaxation's first steps, and DFT finished it. No distortion of lower symmetry was looked for, except any that an order of spins or orbitals brings, so the crystal may be unstable against one.", "The values with spin–orbit coupling rest on a further run, with no atom moved. All the others leave it out.", "The hull is built from a list of measured and predicted phases of these elements, in the same method. Most of those were relaxed by a learned potential and then loosely by DFT, which in a few left the potential's cell as it was.", "In our tests the cohesive energies of 22 transition metals missed by 0.4 eV per atom on average, and a compound carries its elements' errors in proportion.", "The states at the Fermi level are averaged over about 0.1 eV.", "A label such as Pd1 counts that element's sites, in the structure's order.", "The formation energy is relative to hcp Mg, fcc Pd (ferromagnetic in r²SCAN, unlike the real metal; the moments lower that metal by about 10 meV per Pd atom) and fcc Au.", "Our list of phases has no other structure of this formula, so none was compared."], "values": {"formation_energy_eV_per_atom": -0.396, "energy_above_hull_meV_per_atom": 12, "cohesive_energy_eV_per_atom": 3.82, "band_gap_eV": 0.0, "states_at_fermi_level_per_eV_per_atom": 0.29, "unenhanced_sommerfeld_coefficient_mJ_per_K2_per_mol_of_atoms": 0.69, "density_g_per_cm3": 13.44, "volume_Å3_per_atom": 16.12, "magnetic_order": "none", "formation_energy_with_spin_orbit_eV_per_atom": -0.404, "band_gap_with_spin_orbit_eV": 0.0, "states_at_fermi_level_with_spin_orbit_per_eV_per_atom": 0.3, "dimensions_of_bonding": 3, "is_polar": false, "nearest_neighbours_Å": {"Mg–Pd": 2.79, "Pd–Au": 2.79}, "neighbours": {"Mg": "5 Pd at 2.79 to 2.85 Å and 7 Au at 2.82 to 2.87 Å [cuboctahedron]", "Pd1": "8 Au (4 at 2.84 and 4 at 2.85 Å), 2 Mg at 2.85 Å and 2 Pd at 2.88 Å [cuboctahedron]", "Pd2": "2 Mg at 2.79 and 2.82 Å, 5 Au (3 at 2.81 and 2 at 2.84 Å) and 5 Pd (3 at 2.83 and 2 at 2.85 Å) [cuboctahedron]", "Pd3": "6 Au at 2.79 to 2.86 Å, 2 Mg at 2.80 Å and 4 Pd (3 at 2.83 and 1 at 2.88 Å) [cuboctahedron]", "Au1": "6 Pd (2 at 2.79 and 4 at 2.84 Å), 2 Au at 2.81 Å and 4 Mg at 2.82 Å [cuboctahedron]", "Au2": "5 Pd (1 at 2.81, 2 at 2.84 and 2 at 2.85 Å), 4 Au (1 at 2.81 and 3 at 2.86 Å) and 3 Mg (1 at 2.84 and 2 at 2.86 Å) [cuboctahedron]", "Au3": "7 Pd (3 at 2.81, 2 at 2.85 and 2 at 2.86 Å), 3 Au (2 at 2.81 and 1 at 2.86 Å) and 2 Mg at 2.87 Å [cuboctahedron]"}, "shortest_distances_of_other_pairs_Å": {"Mg–Mg": 3.94}, "lowest_mixture_of_other_formulas": [{"formula": "Mg2Pd3Au3", "space_group": "Pmmm", "share_of_atoms": 0.431, "formation_energy_eV_per_atom": -0.554, "structure_is_from": "OQMD"}, {"formula": "MgPd3Au2", "space_group": "Cmmm", "share_of_atoms": 0.353, "formation_energy_eV_per_atom": -0.414, "structure_is_by_analogy": true}, {"formula": "Pd4Au7", "space_group": "P-1", "share_of_atoms": 0.216, "formation_energy_eV_per_atom": -0.107, "structure_is_by_analogy": true}], "energy_above_that_mixture_meV_per_atom": 12}, "structure": {"cell": {"a": 12.027, "b": 4.034, "c": 8.902, "beta": 116.42}, "sites": [["Mg", "4i", 0.0838, 0, 0.7471], ["Pd", "2a", 0, 0, 0], ["Pd", "4i", 0.166, 0, 0.4988], ["Pd", "4i", 0.2543, 0, 0.2523], ["Au", "2d", 0, 0.5, 0.5], ["Au", "4i", 0.3338, 0, 0.9992], ["Au", "4i", 0.4141, 0, 0.7467]], "relaxed_in": "r²SCAN", "before_relaxation": {"source": "a calculated one from the Alexandria database", "space_group": "C2/m", "cell": {"a": 12.134, "b": 4.074, "c": 9.001, "beta": 116.49}, "sites": [["Mg", "4i", 0.0836, 0, 0.7469], ["Pd", "2a", 0, 0, 0], ["Pd", "4i", 0.1658, 0, 0.4992], ["Pd", "4i", 0.254, 0, 0.2522], ["Au", "2d", 0, 0.5, 0.5], ["Au", "4i", 0.3337, 0, 0.9993], ["Au", "4i", 0.4139, 0, 0.7465]]}}, "notes_on_the_results": {"notes": ["The relaxed crystal is itself among the listed phases, one from Alexandria.", "No lower state came from starting with parallel spins."]}, "run_times": {"relaxation_and_ground_state": ["The learned potential PET-MAD, first guess at the structure, which DFT may not use (12 atoms): 8 s on 4 vCPUs (AMD EPYC).", "r²SCAN single point, 5 runs (12 atoms): from 12 s (189 k-points, spin-polarised, light settings) to 46 s (480 k-points) on 4 vCPUs, summing to 2.0 min.", "r²SCAN relaxation (12 atoms, 240 k-points, 5 steps): 28 s on 4 vCPUs (AMD EPYC 9R45).", "r²SCAN single point with band energies (12 atoms, 240 k-points, bands at 314 k-points): 60 s on 4 vCPUs (AMD EPYC 9R45).", "r²SCAN single point with density of states (12 atoms, 108 k-points, 864-point k-mesh for the density of states): 32 s on 4 vCPUs (Intel Xeon 6975P-C).", "r²SCAN+SOC single point with density of states (12 atoms, 108 k-points, 864-point k-mesh for the density of states): 32 s on 16 vCPUs (AMD EPYC 9R45).", "Together these used 25 vCPU-minutes."]}}